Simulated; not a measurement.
{"formula": "Rb2WO4", "space_group": "C2/m", "property": "lattice thermal conductivity", "of": {"temperature_K": 300}, "method": {"name": "the phonons' Boltzmann equation with three-phonon, four-phonon and isotope scattering, and wave-like tunnelling between branches, on forces from r²SCAN", "program": "The DFT code, phono3py 4.13 and FourPhonon 1.3, with our own scripts for the force constants", "known_error": "In our tests near 300 K, some in PBEsol, crystals that were too anharmonic for this method or had imaginary modes came out at 0.3 to 4 times the measured value."}, "notes": ["An element's sites are numbered in the order in which the structure lists them.", "Wavevectors q are in the reciprocal axes of the conventional cell.", "The values leave out spin–orbit coupling.", "The remaining notes are on the crystal's structure and ground state.", "In a wide-gap oxide of Ti, V, Nb, Ta, Mo or W, the gap in r²SCAN is typically 0 to 15% below the measured edge of absorption, by our tests."], "caution": "Some of these results are doubtful; see the notes after them.", "values": {"conductivity_W_per_m_K": null}, "structure": {"cell": {"a": 12.874, "b": 6.27, "c": 7.874, "beta": 115.82}, "sites": [["Rb", "4i", 0.0104, 0, 0.2368], ["Rb", "4i", 0.3444, 0, 0.2553], ["W", "4i", 0.3257, 0, 0.7774], ["O", "4i", 0.1746, 0, 0.6258], ["O", "4i", 0.4097, 0, 0.6472], ["O", "8j", 0.1421, 0.2681, 0.0782]], "relaxed_in": "r²SCAN", "starting_structure": "a measured one from the Crystallography Open Database"}, "ground_state": {"method": "r²SCAN", "program": "dft", "energy_above_hull_meV_per_atom": 0, "magnetic_order": "none"}, "notes_on_the_results": {"notes": ["The conductivity isn't settled, since the calculation gives its phonons a mean width of 16.5% of their frequencies, counting none as over 100%, which is too wide for the method, whose limit is 8%. That width may be the method's error, since the crystal has stiff bonds, with phonons up to 937 cm⁻¹, and where such bonds swing, as in a molecular ion, this method can overstate four-phonon scattering. Without four-phonon scattering, whose calculated rates are unsure once they are so high, the mean width would be 4.4%. The fitted force constants give no imaginary phonon.", "The solution itself came to 0.50 W/(m K), as a mean over directions. That and the figures below may be far off, and count as no values. In our tests, crystals that were too anharmonic mostly came out at 0.4 to 0.9 times their measured conductivities, but CuI at 4 times. The force constants were fitted to the forces in 100 randomly displaced supercells, with Born charges found by perturbation theory with r²SCAN.", "By direction, the solution came to 0.51 W/(m K) along a, 0.48 along b and 0.53 along c.", "The heat capacity is 1.65 MJ/(m³ K). In displacements as large as classical thermal motion's, the cubic forces are 16% of the harmonic ones. The strongest bonds set that figure, which says little of a loosely held atom. Over all the modes, most of which carry little heat, the phonons' widths are on average 16.5% of their frequencies, and would be 4.4% without four-phonon scattering. Four-phonon collisions make 54% of the scattering of those that carry the heat.", "Half of the heat is carried by phonons below 31 cm⁻¹, and nine tenths below 312, in a spectrum that reaches 937 and whose widest gap runs from 352 to 819. Half is carried by free paths of over 2.5 nm, in modes that hold 1.4% of the heat capacity. Half is carried by phonons that are faster than 1.5 km/s, and half by those that live longer than 1.5 ps. These medians follow whichever modes still carry the heat, so more scattering can raise them.", "By frequency, in steps of 50 cm⁻¹ from zero, the shares of the heat are 71, 14, 3, 0, 0, 0 and 10%, with 2% above 350. By branch, counted from the lowest at each wavevector, the first 6 carry 19, 28, 19, 4, 2 and 2%, and the other 36 together 25%.", "These are the 8 modes with the largest shares of the heat on this mesh of 630 wavevectors, each with its number of equivalent wavevectors, its frequency, speed and lifetime, and their joint share: branch 3 at q = (1/5, 0, −1/7), ×2, 19 cm⁻¹, 2.9 km/s, 12 ps, 3.5%; branch 2 at q = (1/5, 0, 0), ×2, 10 cm⁻¹, 2.5 km/s, 17 ps, 3.4%; branch 3 at q = (0, 0, 1/7), ×2, 24 cm⁻¹, 3.4 km/s, 5.9 ps, 2.5%; branch 3 at q = (1/5, 0, 0), ×2, 18 cm⁻¹, 3.1 km/s, 7.1 ps, 2.3%; branch 1 at q = (1/5, 1/9, 0), ×4, 11 cm⁻¹, 2.1 km/s, 6.8 ps, 1.9%; branch 2 at q = (1/5, 0, −1/7), ×2, 13 cm⁻¹, 2.4 km/s, 8.0 ps, 1.6%; branch 2 at q = (1/5, 1/9, −1/7), ×4, 15 cm⁻¹, 2.1 km/s, 4.6 ps, 1.3%; branch 3 at q = (0, 1/9, 1/7), ×4, 26 cm⁻¹, 3.0 km/s, 2.2 ps, 1.2%. The modes nearest Γ also stand for the longer waves that the mesh misses, so their shares, and those of the lowest frequencies, depend on the mesh. The four-phonon rates are sampled at random, so the lifetime and share of a mode that is scattered mostly that way can be far off.", "It would be 114% higher without four-phonon scattering, the same with one isotope of each element, and the same by relaxation times. The rise without four-phonon scattering is more than those collisions' share suggests, partly since it rests on modes with little other scattering, which are sampled coarsely. Tunnelling between modes gives 53% of it, or 0.27 W/(m K), which is left out of the shares of the heat above. Our own correction for the longest sound waves, which phono3py's mesh samples poorly, gives 6% of the conductivity. In grains of 100 nm, whose walls scatter every phonon, it is 0.49 W/(m K), or 98% as much. That includes 0.27 W/(m K) of tunnelling, which was calculated again with the walls' scattering added to the modes' widths. Of the heat in those grains, tunnelling aside, half is carried below 34 cm⁻¹ and nine tenths below 318, and the lowest three branches carry 64%. With tunnelling, the conductivity within such a grain is 0.49 W/(m K) along a, 0.47 along b and 0.51 along c. Tunnelling isn't calculated again for the mean values without four-phonon scattering and with one isotope of each element, but is held at 0.27 W/(m K).", "By the fitted force constants, the lowest optical mode at Γ is 38 cm⁻¹, moving the atoms mostly along b, with 56% of its kinetic energy on Rb (44% on Rb2 and 12% on Rb1), 28% on W and 16% on O (13% on O3); and the lowest mode of the waves that double the cell, at q = (0, 0, 1/2), is 15 cm⁻¹, moving the atoms mostly along a, with 43% of its kinetic energy on W, 40% on Rb (21% on Rb2 and 19% on Rb1) and 16% on O. Under 40 cm⁻¹ the fit can be off by tens of cm⁻¹, and can hide a weak instability. A mode can be low because its atoms are heavy, so these shares needn't show which atom is held most loosely.", "At 300 K its phonons are strongly damped. Heat then also shifts their frequencies, which is left out, and can change the value by a third or more. The widths and the four-phonon share may be too high, and the conductivity too low, since the crystal has stiff bonds, with phonons up to 937 cm⁻¹, and where such bonds swing, as in a molecular ion, this method can overstate four-phonon scattering.", "A separate calculation of its harmonic spectrum, by frozen waves, found no imaginary mode at its own wavevectors."]}, "run_times": {"this_property": ["Drawing of randomly displaced supercells: 1 s on 4 vCPUs (AMD EPYC).", "r²SCAN single point, 38 runs: from 12 s (42 atoms, 2 k-points) to 25 s (70 atoms, 2 k-points) on 4 vCPUs (AMD EPYC), summing to 13 min.", "r²SCAN single point, 66 runs: from 7 s (70 atoms, 4 k-points) to 18 s (70 atoms, 2×2×2 k-mesh) on 16 vCPUs (AMD EPYC), summing to 12 min.", "r²SCAN DFPT permittivity and Born charges with their ground state (14 atoms, 36 k-points, further k-points of its own for the field's response): 13 s on 16 vCPUs (AMD EPYC).", "phono3py and FourPhonon, phonon Boltzmann transport with three-phonon scattering and randomly sampled four-phonon processes, after a fit of force constants to given forces (14 atoms, 630 three-phonon q-points): 6.7 min on 16 vCPUs (AMD EPYC).", "Together these used 5.8 vCPU-hours."]}}